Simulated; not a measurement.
{"formula": "BaCu(SeO3)2", "space_group": "C2/c", "property": "band gap", "method": {"name": "HSE06, without phonons or spin–orbit coupling", "program": "dft", "known_error": "In our tests on nine magnetic oxides of copper, HSE06's gap was always wider than the measured one, by 1.4 eV on average."}, "notes": ["Whether the gap is direct is judged in the zone of the magnetic cell, which is twice as large as the crystal's primitive cell and folds its bands.", "Excitations within a partly filled d shell can absorb light far below this gap.", "The remaining notes are on the crystal's structure and ground state.", "r²SCAN can choose the wrong magnetic order, or give one to a crystal that really has none."], "structure": {"cell": {"a": 8.155, "b": 5.153, "c": 15.821, "beta": 90.71}, "sites": [["Ba", "4e", 0, 0.0242, 0.25], ["Cu", "4a", 0, 0, 0], ["Se", "8f", 0.1401, 0.494, 0.4098], ["O", "8f", 0.0251, 0.288, 0.0794], ["O", "8f", 0.0423, 0.2114, 0.9033], ["O", "8f", 0.183, 0.4536, 0.3072]], "relaxed_in": "r²SCAN", "starting_structure": "a measured one from the Crystallography Open Database"}, "values": {"band_gap_eV": 4.06, "gap_type": "indirect", "least_direct_gap_eV": 4.1, "sizes_of_the_largest_moments_within_atomic_spheres_μB": {"Cu": 0.73}}, "ground_state": {"method": "r²SCAN", "program": "dft", "energy_above_hull_meV_per_atom": 0, "band_gap_eV": 1.82, "magnetic_order": "antiferromagnetic"}, "run_times": {"this_property": ["HSE06 single point with band energies (40 atoms, 18 k-points, bands at 3 k-points, spin-polarised): 26 min on 32 vCPUs (AMD EPYC)."]}}